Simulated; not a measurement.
{"formula": "Hf3TiBi4", "space_group": "Pmmn", "property": "Bader charges", "method": {"name": "r²SCAN+rVV10, with Bader's analysis of the density", "program": "our DFT code", "known_error": "In our tests on over 100 crystals, our DFT code's and VASP's mean charges of an element differed by 0.01 e in the median, and by about 0.3 e at most, in perchlorates, where our DFT code's match a calculation with all the electrons."}, "notes": ["Sites are numbered by element in the order of the structure's list, and are given only where an element's atoms differ by 0.05 e or more.", "A Bader charge is not an oxidation state: in a salt it's usually smaller, and in an alloy it also counts how the atoms share the space.", "Our own script averages the atoms' charges, and gives any maximum of the density on a bond between two like atoms of a non-metal or metalloid to those atoms.", "Electrons between the atoms, as in an electride, count as an atom's unless the density has a maximum there.", "The values leave out spin–orbit coupling."], "values": {"mean_charges_e": {"Hf": 0.9, "Ti": 0.91, "Bi": -0.9}, "charges_of_unlike_sites_e": {"Bi1": -0.85, "Bi2": -0.97, "Bi3": -0.89}, "mean_basin_volumes_Å3": {"Hf": 18.5, "Ti": 14.0, "Bi": 34.6}}, "structure": {"origin_choice": 2, "cell": {"a": 5.267, "b": 10.488, "c": 7.526}, "sites": [["Hf", "2a", 0.25, 0.25, 0.1142], ["Hf", "4e", 0.25, 0.5019, 0.8885], ["Ti", "2b", 0.25, 0.75, 0.0996], ["Bi", "2a", 0.25, 0.25, 0.7062], ["Bi", "2b", 0.25, 0.75, 0.6959], ["Bi", "4e", 0.25, 0.5088, 0.2993]], "relaxed_in": "r²SCAN+rVV10", "starting_structure": "a calculated one from the Alexandria database"}, "ground_state": {"method": "r²SCAN+rVV10", "program": "our DFT code", "energy_above_hull_meV_per_atom": 48, "magnetic_order": "none"}, "run_times": {"this_property": ["Our DFT code, r²SCAN+rVV10 single point with Bader charges (16 atoms, 210 k-points): 50 s on 16 vCPUs (Intel Xeon)."]}}